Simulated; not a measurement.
{"formula": "Co4GaS8", "space_group": "F-43m", "property": "optical response and colour of a metal", "method": {"name": "r²SCAN", "program": "dft", "known_error": "In our tests on 21 metals, its reflectance near 633 nm missed the measured one by 4 percentage points in the median, but by 19 to 28 in copper, TiN and AuAl₂, and in an earlier test by 38 in VN."}, "notes": ["The spectrum is that of independent particles, without local fields or spin–orbit coupling. The free electrons' damping isn't calculated, but taken as 0.1 eV. The transitions between bands are smeared by 0.1 eV, and their lifetimes, which would smooth peaks and dips, are left out.", "A reflectance is a flat surface's at normal incidence, and the colour is that of its mirror reflection in daylight. They and ε are means over polarisations. The film is free-standing and has that mean ε, and the sunlight is AM1.5G. The sphere is far smaller than the wavelength, and a value for a range is a mean over photon energy.", "These are the figures of the magnetic order that is given, and can change much with that order. The plasma energy and colour can be far off if the moments are false.", "The lowest plasmon is taken as the first energy at which ε₁ rises through zero with an ε₂ under 2, or under 5 if that zero is sharp. The strongest peak of energy loss can lie far higher. Over 8 eV ε₁ often grazes zero, so the plasmon can be many eV wide, and another zero could have counted. Its energy hasn't been tested against measurement."], "caution": "The crystal's structure or ground state is in some doubt; see the notes after the results.", "values": {"unscreened_plasma_energy_of_free_electrons_eV": 1.1, "lowest_plasmon_eV": 21.42, "interband_onset_eV": null, "reflectance_percent": {"450 nm": 41, "550 nm": 42, "633 nm": 42, "650 nm": 42}, "permittivity_at_633_nm": {"ε1": 10, "ε2": 14}, "interband_ε2": {"0.5 eV": 14, "0.75 eV": 4.3, "1 eV": 4.6, "1.25 eV": 5.4, "1.5 eV": 11, "2 eV": 13, "3 eV": 7.6, "5 eV": 6.6}, "colour_CIELAB": {"L*": 70, "a*": -2, "b*": 4, "C*": 4}, "sunlight_absorbed_by_an_opaque_piece_percent": 62, "daylight_through_a_10_nm_film_percent": 32, "absorption_of_a_small_sphere_in_water_um2_per_um3": {"400 to 700 nm": 15, "700 to 1350 nm": 3.1}, "mean_interband_ε2_from_800_to_2500_nm": 6.7}, "structure": {"cell": {"a": 9.529}, "sites": [["Co", "16e", 0.3793, 0.3793, 0.3793], ["Ga", "4a", 0, 0, 0], ["S", "16e", 0.1383, 0.1383, 0.1383], ["S", "16e", 0.6109, 0.6109, 0.6109]], "relaxed_in": "r²SCAN", "starting_structure": "a guess, made by putting other elements into a structure that a learned potential had relaxed, and scaling its cell"}, "ground_state": {"method": "r²SCAN", "program": "dft", "energy_above_hull_meV_per_atom": 42, "magnetic_order": "ferromagnetic", "kind_of_order_is_decided_in_this_method": false}, "notes_on_the_results": {"notes": ["The mean ε₁ first rises through zero at 0.30 eV, but with an ε₂ of 26 that is too damped to count as a plasmon. The lowest zero that is sharp, or has little loss, is the plasmon at 21.42 eV.", "Up to 8 eV, the mean ε₂ of the transitions between bands has local peaks of 14 at 2.2 eV, 9.8 at 3.9 eV and 7.5 at 6.0 eV. It is already over 1 at 0.3 eV, the lowest energy that is looked at, so no onset is given. A clear window, in which it stays under 1 just above the plasmon, is looked for only where the plasmon lies under 5 eV.", "Between 0.5 and 5 eV, a small sphere of it in water absorbs with its most prominent peak at 4.20 eV, where its cross-section for each volume is 47 μm² per μm³ and ε is 0.89 + 6.7i. The sphere's plasmon needs ε₁ near −3.5 and a small ε₂.", "The remaining notes are on the crystal's structure and ground state.", "The magnetic order is undecided, since the lowest states are too close to rank with confidence. DFT often gives a metal weak moments that the real one lacks, so this one's may not be real.", "The ground state's Fermi level lies less than 0.1 eV below a gap of about 0.8 eV, with 1 hole between them for every 13 atoms."]}, "run_times": {"this_property": ["r²SCAN single point with independent-particle optics (13 atoms, 432 k-points, 150 bands, k·p interpolation between the k-points, spin-polarised): 2.1 min on 4 vCPUs (AMD EPYC)."]}}